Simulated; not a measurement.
{"formula": "MnFe2Sb2(PO4)6", "space_group": "R-3", "property": "lattice thermal conductivity", "of": {"temperature_K": 300}, "method": {"name": "the phonons' Boltzmann equation with three-phonon, four-phonon and isotope scattering but none by spins, and wave-like tunnelling between branches, on forces from r²SCAN+U", "program": "The DFT code, and phono3py 4.13, with our own scripts for the force constants, the four-phonon rates and the isotopes' scattering", "known_error": "In our test of r²SCAN near 300 K on 7 crystals with such strongly damped phonons, it was typically a factor of 1.4 from the measured value, and mostly too low. None of those was a metal or a magnet, or held hydrogen. Our first tests had four-phonon rates from the quartic constants alone. With this record's method, on r²SCAN's or r²SCAN+rVV10's forces from the DFT code, 68 crystals' conductivities near 300 K lay a median of 12% above their measured values, and missed them by a factor of 1.3 on average. Most of those have no molecular ion."}, "notes": ["The crystal is taken as perfectly ordered, and any mixing of its elements on one kind of site, as in a solid solution, would usually lower the conductivity, and greatly if their masses differ widely.", "The conductivity is a mean over directions, for the perfect lattice as it is at 0 K, whether or not that survives to this temperature.", "The force constants were fitted to the forces in 48 randomly displaced supercells, with Born charges found by perturbation theory with PBEsol+U, on the crystal as relaxed in that, with a U of 3.5 eV on Fe and 3.9 eV on Mn.", "The forces are those of the ferrimagnetic state that was calculated, at 0 K. Heat that the spins carry is left out, and so is their scattering of phonons. That scattering would lower the lattice's part, above all where the spins are disordered. In our test at 300 K, MnF₂, MnO and MnTe, and NiO and Fe₂O₃ with a U, came out at 0.7 to 1.4 times their measured conductivities, but Cr₂O₃ at 3.4 times.", "The strongest bonds set the cubic forces' share, which says little of a loosely held atom.", "The carriers' medians are weighted by the heat that each mode carries, and that of the free path needn't be the product of the other two. These medians follow whichever modes still carry the heat, so more scattering can raise them.", "Branches are counted from the lowest at each wavevector.", "The phonons' mesh has 225 wavevectors, and a listed mode's share of the heat is that of all its equivalent wavevectors together. The modes nearest Γ also stand for the longer waves that the mesh misses, so their shares, and those of the lowest frequencies, depend on the mesh. The four-phonon rates are sampled at random, so the lifetime and share of a mode that is scattered mostly that way can be far off.", "Tunnelling between branches is in the conductivity, and is left out of the shares of the heat and of the medians.", "An element's sites are numbered in the order in which the structure lists them.", "The heat capacity and the diffusivity too are the vibrations' alone.", "Wavevectors q are in the reciprocal axes of the conventional cell.", "The values leave out spin–orbit coupling.", "The remaining notes are on the crystal's structure and ground state.", "In our tests on oxides, the gap in r²SCAN with a U missed measured ones by 0.5 eV on average, and was about as often too wide as too narrow.", "r²SCAN+U can choose the wrong magnetic order, or give one to a crystal that really has none."], "caution": "Some of these results are doubtful; see the notes after them.", "values": {"conductivity_W_per_m_K": 1.2, "conductivity_by_axis_W_per_m_K": {"a": 1.3, "b": 1.3, "c": 1.1}, "isotopically_pure_conductivity_W_per_m_K": 1.2, "conductivity_in_100_nm_grains_W_per_m_K": 1.2, "conductivity_by_axis_within_one_100_nm_grain_W_per_m_K": {"a": 1.2, "b": 1.2, "c": 1.1}, "frequency_below_which_heat_is_carried_in_100_nm_grains_cm-1": {"50%": 93, "90%": 341}, "percent_of_heat_by_the_lowest_three_branches_in_100_nm_grains": 38, "lattice_thermal_diffusivity_mm2_per_s": 0.57, "isochoric_heat_capacity_MJ_per_m3_K": 2.14, "heat_carriers": {"median_free_path_nm": 1.9, "median_speed_km_per_s": 2.1, "median_lifetime_ps": 1.0, "percent_of_heat_capacity_that_carries_half_the_heat": 2.2}, "frequency_below_which_heat_is_carried_cm-1": {"50%": 80, "90%": 332}, "percent_of_heat_by_frequency_cm-1": {"0 to 50": 35, "50 to 100": 21, "100 to 150": 13, "150 to 200": 10, "200 to 250": 6, "250 to 300": 4, "300 to 350": 3, "350 to 400": 3, "over 400": 5}, "percent_of_heat_by_branch": {"1": 13, "2": 24, "3": 6, "4": 5, "5": 5, "6": 2, "7 to 105": 46}, "modes_that_carry_the_most_heat": [{"branch": 2, "at": "q = (1/5, 0, 0)", "equivalent_wavevectors": 6, "frequency_cm-1": 37, "speed_km_per_s": 3.9, "lifetime_ps": 8.6, "percent_of_heat": 10.6}, {"branch": 2, "at": "q = (1/5, 0, 1/3)", "equivalent_wavevectors": 6, "frequency_cm-1": 43, "speed_km_per_s": 3.8, "lifetime_ps": 5.9, "percent_of_heat": 5.5}, {"branch": 1, "at": "q = (1/5, 0, 0)", "equivalent_wavevectors": 6, "frequency_cm-1": 34, "speed_km_per_s": 3.4, "lifetime_ps": 3.1, "percent_of_heat": 2.9}, {"branch": 1, "at": "q = (1/5, 0, 1/3)", "equivalent_wavevectors": 6, "frequency_cm-1": 35, "speed_km_per_s": 3.2, "lifetime_ps": 4.2, "percent_of_heat": 2.8}, {"branch": 2, "at": "q = (0, 0, 1/3)", "equivalent_wavevectors": 2, "frequency_cm-1": 19, "speed_km_per_s": 3.8, "lifetime_ps": 12, "percent_of_heat": 2.4}, {"branch": 1, "at": "q = (0, 0, 1/3)", "equivalent_wavevectors": 2, "frequency_cm-1": 19, "speed_km_per_s": 3.8, "lifetime_ps": 12, "percent_of_heat": 2.4}, {"branch": 2, "at": "q = (0, 1/5, 1/3)", "equivalent_wavevectors": 6, "frequency_cm-1": 37, "speed_km_per_s": 3.2, "lifetime_ps": 3.4, "percent_of_heat": 2.3}, {"branch": 1, "at": "q = (0, 1/5, 1/3)", "equivalent_wavevectors": 6, "frequency_cm-1": 33, "speed_km_per_s": 2.9, "lifetime_ps": 3.5, "percent_of_heat": 1.9}], "heat_capacity_weighted_anharmonic_linewidth_percent_of_frequency": 4.1, "cubic_forces_at_classical_thermal_displacements_percent_of_harmonic": 13, "four_phonon_percent_of_heat_carrying_phonons_scattering": 28, "tunnelling_percent_of_conductivity": 47}, "structure": {"cell": {"a": 8.367, "c": 21.799}, "sites": [["Mn", "3a", 0, 0, 0], ["Fe", "6c", 0, 0, 0.1461], ["Sb", "6c", 0, 0, 0.3545], ["P", "18f", 0.0067, 0.2943, 0.7492], ["O", "18f", 0.0016, 0.2002, 0.8084], ["O", "18f", 0.026, 0.191, 0.0804], ["O", "18f", 0.0744, 0.2206, 0.6953], ["O", "18f", 0.0799, 0.2194, 0.405]], "relaxed_in": "r²SCAN+U (U = 1.7 eV on Mn and 2.5 eV on Fe)", "starting_structure": "a calculated one from the Materials Project"}, "ground_state": {"method": "r²SCAN+U", "program": "dft", "energy_above_hull_meV_per_atom": 0, "magnetic_order": "ferrimagnetic"}, "notes_on_the_results": {"notes": ["The isotopes' scattering is by Tamura's formula, with each atom's density of modes from our own sum over 9,523 wavevectors, in place of phono3py's widths.", "The four-phonon rates are our own sum of the golden rule. Beside the quartic constants, their amplitude has the cubic ones in second order, which cancel much of the quartic term where stiff bonds swing.", "Resonances, which the three-phonon rates already count, are subtracted from the four-phonon ones, and a rate that then falls below zero is set to zero.", "The mean conductivity may not be converged, since in the relaxation-time approximation it changes by 15% between a coarser mesh of phonons and this one.", "The conductivity along c may not be converged, since the mesh of phonons has no more wavevectors along c than the coarser one that checks it.", "The values along a and b are rough, since in the relaxation-time approximation they change by 24% between a coarser mesh of phonons and this one.", "The conductivity would be 38% higher without four-phonon scattering, and unchanged in the relaxation-time approximation.", "Our own correction for the longest sound waves, which phono3py's mesh samples poorly, gives 7% of the conductivity.", "The grains' walls are taken to scatter every phonon. The conductivity in grains includes 0.57 W/(m K) of tunnelling, which was calculated again with the walls' scattering added to the modes' widths. The values by axis within one grain include tunnelling.", "Tunnelling isn't calculated again for the mean values without four-phonon scattering and with one isotope of each element, but is held at 0.57 W/(m K).", "By the fitted force constants, the lowest optical mode at Γ is 55 cm⁻¹, with 91% of its kinetic energy on O (42% on O3 and 31% on O4); and the lowest mode of the waves that double the cell, at q = (1/2, 0, 1/2), is 50 cm⁻¹, with 73% of its kinetic energy on O (26% on O3 and 23% on O1) and 14% on Sb. A mode can be low because its atoms are heavy, so these shares needn't show which atom is held most loosely.", "At 300 K its phonons are strongly damped. Heat then also shifts their frequencies, which is left out, and can change the value by a third or more.", "A separate calculation of its harmonic spectrum, by frozen waves, found no imaginary mode at its own wavevectors."]}, "run_times": {"this_property": ["Drawing of randomly displaced supercells: 4 s on 4 vCPUs (Intel Xeon).", "r²SCAN+U single point, 52 runs (spin-polarised): from 12 s (140 atoms, 1 k-point) to 75 s (175 atoms, 2 k-points) on 16 vCPUs, summing to 30 min.", "PBEsol+U single point (35 atoms, 3×3×3 k-mesh, spin-polarised): 16 s on 4 vCPUs (AMD EPYC).", "PBEsol+U single point (35 atoms, 98 k-points, spin-polarised): 14 s on 16 vCPUs (AMD EPYC).", "PBEsol+U relaxation (35 atoms, 3×3×3 k-mesh, spin-polarised, 6 steps): 18 s on 16 vCPUs (AMD EPYC).", "PBEsol+U single point with band energies, 3 runs (35 atoms, 98 k-points, spin-polarised): from 19 s (bands at 15 k-points) to 31 s (bands at 45 k-points) on 16 vCPUs, summing to 73 s.", "PBEsol+U DFPT permittivity and Born charges with their ground state (35 atoms, 50 k-points, further k-points of its own for the field's response, spin-polarised): 81 s on 16 vCPUs (AMD EPYC).", "phono3py and our own script, phonon Boltzmann transport with three-phonon scattering and randomly sampled four-phonon processes, after a fit of force constants to given forces (35 atoms, 225 three-phonon q-points): 22 min on 16 vCPUs (Intel Xeon).", "Together these used 15 vCPU-hours."]}}